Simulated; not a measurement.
{"formula": "NaHoP2O7", "space_group": "P2_1/c", "property": "lattice thermal conductivity", "of": {"temperature_K": 600}, "method": {"name": "the phonons' Boltzmann equation with three-phonon, four-phonon and isotope scattering, and wave-like tunnelling between branches, on forces from r²SCAN", "program": "Our DFT code, phono3py 4.13 and FourPhonon 1.3, with our own scripts for the force constants", "known_error": "In our tests near 300 K, some in PBEsol, crystals that were too anharmonic for this method or had imaginary modes came out at 0.3 to 4 times the measured value."}, "notes": ["The crystal is taken as perfectly ordered, and any mixing of its elements on one kind of site, as in a solid solution, would usually lower the conductivity, and greatly if their masses differ widely.", "An element's sites are numbered in the order in which the structure lists them.", "Wavevectors q are in the reciprocal axes of the conventional cell.", "Our tests of these vibrations against measurement had no crystal with a partly filled 4f shell in the core.", "The remaining notes are on the crystal's structure and ground state.", "Ho is calculated as trivalent, with its 4f electrons held in the core, so their moment and levels are left out. Its PAW file is pslibrary's, regenerated with an added f projector that was set by agreement with VASP.", "The gap in r²SCAN is usually too narrow, but the 4f levels that are left out, above all Pr's and Tb's, can really lie inside a wide gap, and make the real one narrower still."], "caution": "Some of these results are doubtful; see the notes after them.", "values": {"conductivity_W_per_m_K": null}, "structure": {"cell": {"a": 8.632, "b": 5.366, "c": 13.977, "beta": 110.16}, "sites": [["Na", "4e", 0.0546, 0.2215, 0.3345], ["Ho", "4e", 0.2475, 0.2342, 0.6472], ["P", "4e", 0.189, 0.7153, 0.4775], ["P", "4e", 0.3132, 0.7444, 0.3122], ["O", "4e", 0.0295, 0.6981, 0.8968], ["O", "4e", 0.1878, 0.0642, 0.9972], ["O", "4e", 0.215, 0.5067, 0.273], ["O", "4e", 0.2162, 0.5299, 0.7553], ["O", "4e", 0.2367, 0.6348, 0.0747], ["O", "4e", 0.3315, 0.7285, 0.9301], ["O", "4e", 0.487, 0.7324, 0.3116]], "relaxed_in": "r²SCAN", "starting_structure": "a calculated one from the Materials Project"}, "ground_state": {"method": "r²SCAN", "program": "our DFT code", "energy_above_hull_meV_per_atom": 19, "magnetic_order_without_4f_moments": "none"}, "notes_on_the_results": {"notes": ["The conductivity isn't settled, since at 600 K the calculated widths of its phonons are on average 9.0% of their frequencies, and we trust this perturbation theory only up to 8%. Without four-phonon scattering, whose calculated rates are unsure once they are so high, the mean width would be 5.0%. The fitted force constants give no imaginary phonon.", "The solution itself came to 0.90 W/(m K), as a mean over directions. That and the figures below may be far off, and count as no values. In our tests, crystals that were too anharmonic mostly came out at 0.4 to 0.9 times their measured conductivities, but CuI at 4 times. The force constants were fitted to the forces in 70 randomly displaced supercells, with Born charges found by perturbation theory in our DFT code with r²SCAN.", "By direction, the solution came to 0.84 W/(m K) along a, 0.90 along b and 1.00 along c, and its principal values are 0.79, 0.90 and 1.01. The lowest lies 10° from the normal to b and c.", "The heat capacity is 2.60 MJ/(m³ K). In displacements as large as classical thermal motion's, the cubic forces are 19% of the harmonic ones. The strongest bonds set that figure, which says little of a loosely held atom. Over all the modes, most of which carry little heat, the phonons' widths are on average 9.0% of their frequencies, and would be 5.0% without four-phonon scattering. Four-phonon collisions make 36% of the scattering of those that carry the heat.", "Half of the heat is carried by phonons below 49 cm⁻¹, and nine tenths below 946, in a spectrum that reaches 1247 and whose widest gap runs from 767 to 919. Half is carried by free paths of over 2.7 nm, in modes that hold 0.84% of the heat capacity. Half is carried by phonons that are faster than 2.3 km/s, and half by those that live longer than 1.1 ps. These medians follow whichever modes still carry the heat, so more scattering can raise them.", "By frequency, in steps of 200 cm⁻¹ from zero, the shares of the heat are 79, 5, 4, 0, 6 and 4%, with 1% above 1200. By branch, counted from the lowest at each wavevector, the first 6 carry 20, 19, 15, 4, 4 and 2%, and the other 126 together 37%.", "These are the 8 modes with the largest shares of the heat on this mesh of 105 wavevectors, each with its number of equivalent wavevectors, its frequency, speed and lifetime, and their joint share: branch 1 at q = (0, 1/7, 0), ×2, 21 cm⁻¹, 2.4 km/s, 9.0 ps, 3.8%; branch 3 at q = (0, 0, 1/3), ×2, 40 cm⁻¹, 4.5 km/s, 2.7 ps, 3.8%; branch 1 at q = (0, 0, 1/3), ×2, 21 cm⁻¹, 2.8 km/s, 7.2 ps, 3.7%; branch 2 at q = (1/5, 1/7, 0), ×4, 37 cm⁻¹, 3.4 km/s, 2.6 ps, 3.4%; branch 1 at q = (0, 1/7, 1/3), ×4, 29 cm⁻¹, 2.3 km/s, 5.4 ps, 3.4%; branch 3 at q = (1/5, 0, −1/3), ×2, 49 cm⁻¹, 4.5 km/s, 2.3 ps, 3.2%; branch 2 at q = (0, 1/7, 0), ×2, 32 cm⁻¹, 3.7 km/s, 2.9 ps, 2.9%; branch 2 at q = (1/5, 1/7, −1/3), ×4, 35 cm⁻¹, 2.3 km/s, 3.6 ps, 2.2%. The modes nearest Γ also stand for the longer waves that the mesh misses, so their shares, and those of the lowest frequencies, depend on the mesh. The four-phonon rates are sampled at random, so the lifetime and share of a mode that is scattered mostly that way can be far off.", "It would be 32% higher without four-phonon scattering, the same with one isotope of each element, and the same by relaxation times, which treat every collision as resisting the flow. Tunnelling between modes gives 60% of it, or 0.54 W/(m K), which is left out of the shares of the heat above. Our own correction for the longest sound waves, which phono3py's mesh samples poorly, gives 7% of the conductivity. In grains of 100 nm, whose walls scatter every phonon, it is 0.87 W/(m K), or 97% as much. That includes 0.54 W/(m K) of tunnelling, which was calculated again with the walls' scattering added to the modes' widths. Of the heat in those grains, tunnelling aside, half is carried below 52 cm⁻¹ and nine tenths below 951, and the lowest three branches carry 50%. With tunnelling, the conductivity within such a grain is 0.82 W/(m K) along a, 0.87 along b and 0.98 along c. Tunnelling isn't calculated again for the mean values without four-phonon scattering and with one isotope of each element, but is held at 0.54 W/(m K).", "By the fitted force constants, the lowest optical mode at Γ is 50 cm⁻¹, with 43% of its kinetic energy on Ho, 37% on O (11% on O4) and 12% on P; and the lowest mode of the waves that double the cell, at q = (1/2, 0, 0), is 28 cm⁻¹, moving the atoms mostly along b, with 51% of its kinetic energy on Ho, 29% on O and 14% on P. Under 40 cm⁻¹ the fit can be off by tens of cm⁻¹, and can hide a weak instability. A mode can be low because its atoms are heavy, so these shares needn't show which atom is held most loosely.", "At 600 K its phonons are strongly damped. Heat then also shifts their frequencies, which is left out, and can change the value by a third or more. The 4f levels of Ho, which scatter phonons and hold heat in a real crystal, are left out.", "A separate calculation of its harmonic spectrum, by frozen waves, found no imaginary mode at its own wavevectors."]}, "run_times": {"this_property": ["Drawing of randomly displaced supercells: 7 s on 4 vCPUs (AMD EPYC).", "Our DFT code, r²SCAN single point, 74 runs: from 15 s (132 atoms, 2 k-points) to 1.8 min (220 atoms, 4 k-points) on 16 vCPUs, summing to 46 min.", "Our DFT code, r²SCAN DFPT permittivity and Born charges with their ground state (44 atoms, 18 k-points): 5.1 min on 16 vCPUs (Intel Xeon).", "phono3py and FourPhonon, phonon Boltzmann transport with three-phonon scattering and randomly sampled four-phonon processes, after a fit of force constants to given forces (44 atoms, 105 three-phonon q-points): 19 min on 16 vCPUs (AMD EPYC).", "Together these used 19 vCPU-hours."]}}